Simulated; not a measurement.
{"formula": "YAlS3", "space_group": "R-3", "property": "elastic stiffness", "method": {"name": "r²SCAN, from the stresses under strains of about 1% with the atoms relaxed, at 0 K", "program": "dft", "known_error": "In our tests of r²SCAN on semiconductors and insulators without moments, the bulk modulus was typically 6% from the measured one (167 crystals), and the shear modulus 4%, mostly too high (57)."}, "notes": ["The constants are the independent ones, in Voigt's notation, with x along a and y in the plane of a and b.", "The first three moduli are a polycrystal's, as Hill's means of Reuss's and Voigt's bounds, and they give the sound speeds and the Debye temperature. The hydrostatic bulk modulus is a single crystal's, in the limit of zero pressure. The minimum conductivity is Cahill's estimate of what vibrations alone would carry in the same solid fully disordered, at high temperature, and isn't the crystal's.", "An elastically stable crystal can still have unstable vibrations.", "The remaining notes are on the crystal's structure and ground state.", "The gap in r²SCAN is typically 20 to 30% too narrow, by our tests."], "caution": "The crystal's structure or ground state is in some doubt; see the notes after the results.", "structure": {"cell": {"a": 6.448, "c": 17.597}, "sites": [["Y", "6c", 0, 0, 0.1453], ["Al", "6c", 0, 0, 0.3419], ["S", "18f", 0.0137, 0.3778, 0.9236]], "relaxed_in": "r²SCAN", "starting_structure": "a calculated one from the Alexandria database"}, "values": {"bulk_modulus_GPa": 87.5, "shear_modulus_GPa": 36.1, "young_modulus_GPa": 95.3, "poisson_ratio": 0.32, "elastically_stable": true, "elastic_constants_GPa": {"C11": 140, "C12": 73.0, "C13": 57.0, "C33": 136, "C44": 43.7, "C14": -1.2, "C15": 16.0}, "density_g_per_cm3": 3.33, "hydrostatic_bulk_modulus_GPa": 87.3, "bulk_modulus_bounds_GPa": [87.3, 87.7], "shear_modulus_bounds_GPa": [32.9, 39.4], "universal_anisotropy_index": 0.98, "bulk_over_shear_modulus": 2.42, "young_moduli_along_x_y_z_GPa": [82.4, 82.4, 105], "linear_compressibilities_along_x_y_z_per_TPa": [3.52, 3.52, 4.42], "longitudinal_sound_speed_km_per_s": 6.38, "transverse_sound_speed_km_per_s": 3.29, "mean_sound_speed_km_per_s": 3.69, "debye_temperature_K": 397, "minimum_lattice_thermal_conductivity_W_per_m_K": 0.94}, "ground_state": {"method": "r²SCAN", "program": "dft", "energy_above_hull_meV_per_atom": 108, "magnetic_order": "none"}, "notes_on_the_results": {"notes": ["The remaining notes are on the crystal's structure and ground state.", "Another structure of this formula, one from Alexandria in space group Ama2, lies 70 meV per atom below the crystal."]}, "run_times": {"this_property": ["r²SCAN relaxation in a fixed cell for the elastic constants, 5 runs (10 atoms, 98 k-points): from 4 s (2 steps) to 13 s (4 steps) on 16 vCPUs (Intel Xeon), summing to 50 s."]}}